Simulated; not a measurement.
{"series": "Mo adatoms at steps of Hf", "what_changes": "the step", "about": "These values are gathered from the members' own records, and the series may have further members that aren't given here. A pair of members is compared in the methods that have both. The methods disagree on it if two put it in opposite orders, each by more than any stated margin, and it's otherwise too close to tell if one is within that margin. Signs are counted likewise. A percentage is null where the mean size is within the margin. Agreement between methods doesn't show that they're right.", "quantities": [{"quantity": "adsorption energy at the step's foot, in eV", "methods_and_checks": ["Plane-wave PAW in the DFT code. Sites and paths were searched on a learned potential that was corrected to each member's first method, and were converged in every semilocal one, while any hybrid's values are single points. The steps lie only four to six rows apart, and wider terraces weren't tried. That, the slab's thinness and its k-mesh can each move a small value by a large part of itself. An adsorption energy is from the clean slab and the free atom, and is negative where the atom binds. Against 26 measured adsorption energies of metal atoms, nearly all on metals, r²SCAN+rVV10's median error is 26% (0.53 eV; always guessing the measured median gives 15%), and it binds too strongly in 21. That misses our mark of 10%."], "members": [{"member": "a B step (with a triangular microfacet) of Hf(0001)", "note": "Its own record lists a doubt, and the adatom is only metastable on the surface.", "PBEsol": -6.222, "r²SCAN+rVV10": -5.045, "RPBE": -4.883}, {"member": "an A step (with a square microfacet) of Hf(0001)", "note": "Its own record lists a doubt.", "PBEsol": -6.25, "r²SCAN+rVV10": -5.07, "RPBE": -4.898}], "agreement": {"margin": 0.02, "all methods": {"on_each_member's_sign": {"agree": 2, "disagree": 0}, "on_each_pair's_order": {"agree": 0, "disagree": 0, "too_close_to_tell": 1}}, "r²SCAN+rVV10 against PBEsol": {"on_each_member's_sign": {"agree": 2, "disagree": 0}, "on_each_pair's_order": {"agree": 1, "disagree": 0}, "mean_difference": 1.18, "mean_absolute_difference_as_percent_of_the_mean_size": 18.9, "mean_absolute_difference_in_changes_between_members_as_percent_of_their_mean_size": 10.7}, "RPBE against PBEsol": {"on_each_member's_sign": {"agree": 2, "disagree": 0}, "on_each_pair's_order": {"agree": 0, "disagree": 0, "too_close_to_tell": 1}, "mean_difference": 1.35, "mean_absolute_difference_as_percent_of_the_mean_size": 21.6, "mean_absolute_difference_in_changes_between_members_as_percent_of_their_mean_size": 46.4}}}]}